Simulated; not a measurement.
{"formula": "Y3Ga8", "space_group": "C2/m", "property": "electric field gradients and quadrupole couplings", "method": {"name": "r²SCAN", "program": "dft", "known_error": "In our tests on 74 crystals, 83 quadrupole couplings of various elements lay typically 10% from the measured ones, and within 25% four times in five, though small ones can be far off."}, "notes": ["The gradients are for atoms at rest. Vzz is the tensor's principal value of largest size. A coupling is the size of eQVzz/h, for the isotope's tabulated quadrupole moment Q (Stone, IAEA, INDC(NDS)-0833, 2021). A site's number counts its element's sites in the structure's order."], "caution": "Some of these results are doubtful; see the notes after them.", "values": {"sites": {"Y1": {"Vzz_1e21_V_per_m2": -2.94, "asymmetry": 0.44}, "Y2": {"Vzz_1e21_V_per_m2": 1.38, "asymmetry": 0.68}, "Ga1": {"Vzz_1e21_V_per_m2": -4.57, "asymmetry": 0.82, "Vzz_axis": "along a", "isotope": "69Ga", "quadrupole_coupling_size_MHz": 18.9, "highest_NQR_line_MHz": 10.5}, "Ga2": {"Vzz_1e21_V_per_m2": -3.16, "asymmetry": 0.43, "Vzz_axis": "at 19° to its shortest bond (to Ga)", "isotope": "69Ga", "quadrupole_coupling_size_MHz": 13.1, "highest_NQR_line_MHz": 6.72}, "Ga3": {"Vzz_1e21_V_per_m2": -3.14, "asymmetry": 0.09, "Vzz_axis": "towards a neighbouring Ga", "isotope": "69Ga", "quadrupole_coupling_size_MHz": 13.0, "highest_NQR_line_MHz": 6.51}, "Ga4": {"Vzz_1e21_V_per_m2": 0.54, "asymmetry": 0.95, "Vzz_axis": "towards a neighbouring Ga", "isotope": "69Ga", "quadrupole_coupling_size_MHz": 2.25, "highest_NQR_line_MHz": 1.28}}}, "structure": {"cell": {"a": 15.445, "b": 4.123, "c": 7.135, "beta": 105.63}, "sites": [["Y", "2a", 0, 0, 0], ["Y", "4i", 0.1399, 0, 0.5867], ["Ga", "4i", 0.2105, 0, 0.1589], ["Ga", "4i", 0.3473, 0, 0.7121], ["Ga", "4i", 0.36, 0, 0.0817], ["Ga", "4i", 0.4975, 0, 0.6685]], "relaxed_in": "r²SCAN", "starting_structure": "a guess, made by putting other elements into another crystal's structure, and relaxing or resizing it with learned potentials"}, "ground_state": {"method": "r²SCAN", "program": "dft", "energy_above_hull_meV_per_atom": 0, "magnetic_order": "none"}, "notes_on_the_results": {"notes": ["At Ga4, a coarser mesh of k-points changes the gradient by 11%.", "By Löwdin's projections, Ga1's p orbital along the axis of Vzz holds 0.78 electrons, and the two across it 0.69 each on average; Ga2's p orbital along the axis of Vzz holds 0.83 electrons, and the two across it 0.76 each on average; Ga3's p orbital along the axis of Vzz holds 0.79 electrons, and the two across it 0.73 each on average. These counts move charge from anions to cations, so they compare only between sites with like neighbours, and to about 0.03 electron. In our tests an imbalance of under 0.2 electron followed the gradient poorly.", "At Y1 and Y2, a coarser mesh of k-points may change the gradient by up to a quarter, or by 0.04 × 10²¹ V/m² where it is small.", "Where the asymmetry is near 1, Vzz's sign and axis say little."]}, "run_times": {"this_property": ["r²SCAN single point with electric field gradients, 2 runs (11 atoms): 7 s (432 k-points) and 15 s (972 k-points) on 16 vCPUs (AMD EPYC).", "r²SCAN single point (11 atoms, 432 k-points): 17 s on 16 vCPUs (AMD EPYC).", "Together these used 10 vCPU-minutes."]}}